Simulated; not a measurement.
{"formula": "BiCo4O8", "space_group": "C2/m", "property": "band gap and magnetic moments under pressure", "method": {"name": "r²SCAN+U (U = 2.3 eV on Co), from cells of slightly less and more volume with the shape and atoms relaxed, at 0 K", "program": "dft", "known_error": "In our tests of r²SCAN on nine mostly stiff crystals without moments, the gap's dE/d ln V was on average 1.0 eV from the measured one and its dE/dP 7 meV per GPa, though a soft crystal's error per GPa can be many times that, and those tests say nothing of a magnet's slopes."}, "notes": ["The slopes leave out spin–orbit coupling, which can change them.", "The remaining notes are on the crystal's structure and ground state.", "In our tests on oxides, the gap in r²SCAN with a U missed measured ones by 0.5 eV on average, and was about as often too wide as too narrow.", "r²SCAN+U can choose the wrong magnetic order, or give one to a crystal that really has none.", "With a U, an order of the d orbitals can distort a crystal far more than it really does."], "values": {"gap_slope_with_pressure_meV_per_GPa": -38.2, "gap_slope_with_log_volume_eV": 4.85, "least_direct_gap_slope_with_log_volume_eV": 4.55, "log_moment_slope_with_log_volume": 3.86, "hydrostatic_bulk_modulus_GPa": 127}, "structure": {"cell": {"a": 9.718, "b": 5.641, "c": 6.44, "beta": 121.09}, "sites": [["Bi", "2a", 0, 0, 0], ["Co", "2c", 0, 0, 0.5], ["Co", "2d", 0, 0.5, 0.5], ["Co", "4f", 0.25, 0.25, 0.5], ["O", "4i", 0.2219, 0, 0.6711], ["O", "4i", 0.2695, 0, 0.3181], ["O", "8j", 0.0209, 0.2459, 0.3185]], "relaxed_in": "r²SCAN+U (U = 2.3 eV on Co)", "starting_structure": "a calculated one from the Alexandria database"}, "ground_state": {"method": "r²SCAN+U", "program": "dft", "energy_above_hull_meV_per_atom": 110, "band_gap_eV": 0.85, "band_gap_with_spin_orbit_eV": 0.83, "magnetic_order": "ferromagnetic"}, "notes_on_the_results": {"notes": ["With 2% less and more volume (steps of 0.02 in ln V), and the shape and atoms relaxed, in the same magnetic order, the pressure changes by +2.64 and −2.43 GPa, which is a bulk modulus of 127 GPa. Each 1% of volume changes a by 0.24%, b by 0.26% and c by 0.43%, and the angles too.", "The r²SCAN+U gap changes by −99 meV when squeezed and by +94 meV when stretched, so dE/d ln V is 4.85 eV and dE/dP is −38.2 meV per GPa.", "The least direct gap changes by −95 meV when squeezed and by +87 meV when stretched, so its dE/d ln V is 4.55 eV and its dE/dP is −35.9 meV per GPa.", "The integral of the spin density's size, which is 0.17 μB per atom, changes by −8.12% when squeezed and by +7.31% when stretched, so d ln m/d ln V is 3.86. The net moment doesn't change.", "The remaining notes are on the crystal's structure and ground state.", "The crystal's relaxation began in space group R-3m with 13 atoms in the primitive cell, and didn't keep that symmetry."]}, "run_times": {"this_property": ["r²SCAN+U relaxation in a fixed cell, 7 runs (13 atoms, 288 k-points, spin-polarised): from 27 s (2 steps) to 58 s (5 steps) on 16 vCPUs (AMD EPYC), summing to 4.9 min.", "r²SCAN+U single point with band energies, 3 runs (13 atoms, 288 k-points, spin-polarised): from 23 s (bands at 65 k-points) to 24 s (bands at 73 k-points) on 16 vCPUs (AMD EPYC), summing to 70 s.", "Together these used 97 vCPU-minutes."]}}